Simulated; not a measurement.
{"formula": "BaPd4BiP2", "space_group": "P4/mmm", "property": "relaxed structure and formation energy", "method": {"name": "r²SCAN", "program": "dft", "known_error": "On compounds other than oxides and halides in our tests, it missed measured formation enthalpies by 0.06 eV per atom and volumes by 1.6% on average. Its competing phases and elements may have used any of our builds. Put on one zero, their energies agreed within 0.13 meV per atom in nine of ten, but about one magnetic run in fifty ended in another state."}, "notes": ["A learned potential took the relaxation's first steps, and DFT finished it. No distortion of lower symmetry was looked for, except any that an order of spins or orbitals brings, so the crystal may be unstable against one.", "The values with spin–orbit coupling rest on a further run, with no atom moved. All the others leave it out. In our tests on four compounds of Pb, formation energies lay 0.12 eV per atom below measured enthalpies on average without the coupling, and 0.03 below with it.", "The hull is built from a list of measured and predicted phases of these elements, in the same method. Most of those were relaxed by a learned potential and then loosely by DFT, which in a few left the potential's cell as it was.", "In our tests the cohesive energies of 22 transition metals missed by 0.4 eV per atom on average, and a compound carries its elements' errors in proportion.", "Without spin–orbit coupling, which lowers free atoms of Tl, Pb, Bi and Po, the cohesive energy is too high.", "The states at the Fermi level are averaged over about 0.1 eV.", "Our list of phases has no other structure of this formula, so none was compared."], "values": {"formation_energy_eV_per_atom": -0.626, "energy_above_hull_meV_per_atom": 80, "cohesive_energy_eV_per_atom": 4.06, "band_gap_eV": 0.0, "states_at_fermi_level_per_eV_per_atom": 0.56, "unenhanced_sommerfeld_coefficient_mJ_per_K2_per_mol_of_atoms": 1.31, "density_g_per_cm3": 8.08, "volume_Å3_per_atom": 21.41, "magnetic_order": "none", "formation_energy_with_spin_orbit_eV_per_atom": -0.605, "band_gap_with_spin_orbit_eV": 0.0, "states_at_fermi_level_with_spin_orbit_per_eV_per_atom": 0.58, "dimensions_of_bonding": 3, "is_polar": false, "nearest_neighbours_Å": {"Pd–P": 2.35, "Pd–Bi": 2.86, "Ba–P": 3.5}, "neighbours": {"Ba": "8 P at 3.50 Å [BaP₈ cube]", "Pd": "2 P at 2.35 Å (125° apart), 2 Bi at 2.86 Å and 4 Pd at 2.95 Å", "Bi": "8 Pd at 2.86 Å [distorted cube]", "P": "4 Pd at 2.35 Å and 4 Ba at 3.50 Å [PPd₄Ba₄ square antiprism]"}, "shortest_distances_of_other_pairs_Å": {"Ba–Pd": 3.63}, "lowest_mixture_of_other_formulas": [{"formula": "BaPd8P4", "space_group": "I4/m", "share_of_atoms": 0.65, "formation_energy_eV_per_atom": -0.676, "structure_is_by_analogy": true}, {"formula": "BaPdBi2", "space_group": "Cmcm", "share_of_atoms": 0.233, "formation_energy_eV_per_atom": -0.753, "structure_is_by_analogy": true}, {"formula": "BaPd2P3", "space_group": "P2_1/c", "share_of_atoms": 0.1, "formation_energy_eV_per_atom": -0.861, "structure_is_by_analogy": true}, {"formula": "PdBi", "space_group": "P6_3/mmc", "share_of_atoms": 0.017, "formation_energy_eV_per_atom": -0.298, "structure_is_from": "the Materials Project"}], "energy_above_that_mixture_meV_per_atom": 80}, "structure": {"cell": {"a": 4.171, "c": 9.846}, "sites": [["Ba", "1a", 0, 0, 0], ["Pd", "4i", 0, 0.5, 0.3016], ["Bi", "1b", 0, 0, 0.5], ["P", "2h", 0.5, 0.5, 0.1922]], "relaxed_in": "r²SCAN", "before_relaxation": {"source": "a calculated one from the Alexandria database", "space_group": "P4/mmm", "cell": {"a": 4.209, "c": 9.863}, "sites": [["Ba", "1a", 0, 0, 0], ["Pd", "4i", 0, 0.5, 0.2994], ["Bi", "1b", 0, 0, 0.5], ["P", "2h", 0.5, 0.5, 0.1901]]}}, "notes_on_the_results": {"notes": ["Through its 8 P, Ba shares faces with 4 Ba, and edges with 4 Ba. That count leaves out Pd and Bi.", "The formation energy is relative to bcc Ba, fcc Pd (ferromagnetic in r²SCAN, unlike the real metal; the moments lower that metal by about 10 meV per Pd atom), rhombohedral Bi and black P (measured enthalpies usually start from red P or else from white P, which lies higher).", "No lower state came from starting with parallel or opposed spins."]}, "run_times": {"relaxation_and_ground_state": ["The learned potential PET-MAD, first guess at the structure, which DFT may not use (8 atoms): 12 s on 4 vCPUs (AMD EPYC).", "r²SCAN single point, 11 runs: from 8 s (8 atoms, 64 k-points, spin-polarised) to 25 s (8 atoms, 196 k-points, spin-polarised, light settings) on 4 vCPUs, summing to 2.8 min.", "r²SCAN single point (16 atoms, 100 k-points, spin-polarised, light settings): 11 s on 16 vCPUs (AMD EPYC).", "r²SCAN relaxation (8 atoms, 256 k-points, 6 steps): 19 s on 4 vCPUs (AMD EPYC).", "r²SCAN relaxation (8 atoms, 576 k-points, 5 steps): 12 s on 16 vCPUs (AMD EPYC).", "r²SCAN single point with band energies (8 atoms, 256 k-points, bands at 144 k-points): 7 s on 16 vCPUs (AMD EPYC).", "r²SCAN single point with density of states (8 atoms, 147 k-points, 1,176-point k-mesh for the density of states): 10 s on 4 vCPUs (AMD EPYC).", "r²SCAN+SOC single point with density of states (8 atoms, 147 k-points, 1,176-point k-mesh for the density of states): 24 s on 16 vCPUs (AMD EPYC).", "Together these used 28 vCPU-minutes."]}}